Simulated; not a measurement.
{"formula": "Zr4GaC3", "space_group": "P6_3/mmc", "property": "orbital make-up of the electronic states", "method": {"name": "r²SCAN, with Löwdin's projections of the states", "program": "our DFT code", "known_error": "In our tests on 61 crystals, our DFT code and VASP agreed within 0.05 eV on a centre and 1 point on a share nine times in ten, but another choice of orbitals often changes a share by 10 to 60% of itself, and typically moves a centre by 0.1 eV, or by 0.3 for an early metal's d and 0.7 for a metal's p."}, "notes": ["Our DFT code projects the states on free atoms' orbitals, made orthogonal by Löwdin's method, and our own script averages over energy, so counts and shares are approximate.", "A shell's centre is the mean energy of the middle 80% of its filled states, over all its element's atoms, and its marks are the means around their 10% and 90% points. Its count includes its share of the bonds, so a formally empty shell has one too.", "Energies are from the Fermi level, and states are counted down to −17 eV. A shell may have gaps between its marks, so its centre is a mean and needn't be a level. Weight in a distant band can pull a mark far out, and the centre too.", "Densities of states are of both spins, and are converged to about 5%, except beside narrow peaks and in dips. Those at the Fermi level are averaged over about 0.1 eV, so beside a steep edge they take in its tail.", "The rest of the states lies in shells that aren't named, such as most elements' outer s, or in no orbital, as between the atoms. Most metals' empty p shells aren't projected on, so their neighbours' counts and shares take in part of that weight."], "structure": {"cell": {"a": 3.348, "c": 24.834}, "sites": [["Zr", "4e", 0, 0, 0.159], ["Zr", "4f", "1/3", "2/3", 0.0529], ["Ga", "2c", "1/3", "2/3", 0.25], ["C", "2a", 0, 0, 0], ["C", "4f", "1/3", "2/3", 0.612]], "relaxed_in": "r²SCAN", "starting_structure": "a calculated one, made by putting other elements into a structure from the Materials Project or the Crystallography Open Database and relaxing it with the learned potential PET-OMat"}, "values": {"filled_shells": {"Zr 4d": {"electrons_per_atom": 2.8, "centre_eV": null, "lower_mark_eV": null, "upper_mark_eV": -0.8}, "Ga 4s": {"electrons_per_atom": 1.3, "centre_eV": -5.67, "lower_mark_eV": -7.6, "upper_mark_eV": -2.8}, "Ga 4p": {"electrons_per_atom": 2.2, "centre_eV": -1.75, "lower_mark_eV": -5.7, "upper_mark_eV": -0.6}, "C 2p": {"electrons_per_atom": 3.3, "centre_eV": -2.9, "lower_mark_eV": -4.3, "upper_mark_eV": -1.7}}, "states_at_the_fermi_level_per_eV_per_atom": 0.18, "mean_states_per_eV_per_atom_in_ranges_from_the_fermi_level": {"−1.5 to 0 eV": 0.38, "−0.3 to 0 eV": 0.21, "0 to 0.3 eV": 0.18, "0 to 1.5 eV": 0.27}, "shares_at_the_fermi_level_percent": {"Zr 4d": 74, "Ga 4p": 13, "C 2p": 8, "Ga 4s": 2, "the rest": 3}, "states_at_the_fermi_level_per_eV_per_atom_of_its_element": {"Zr 4d": 0.26, "Ga 4s": 0.022, "Ga 4p": 0.19, "C 2p": 0.037}}, "ground_state": {"method": "r²SCAN", "program": "our DFT code", "energy_above_hull_meV_per_atom": 0, "magnetic_order": "none"}, "notes_on_the_results": {"notes": ["Part of Zr 4d lies far down, among the s bands, which pull its lower mark down to −8.3 eV, and can pull its centre too, which comes out at −2.94 eV, so neither is given as a value.", "Within 1.5 eV of the Fermi level the density of states, per eV and atom and averaged over about 0.1 eV, is highest (0.66) at −0.90 eV. It stays above half of that from −1.23 to −0.63 eV. Within 1.5 eV of the Fermi level it is lowest (0.18) at the Fermi level."]}, "run_times": {"this_property": ["Our DFT code, r²SCAN single point with density of states (16 atoms, 432 k-points, 1,587-point k-mesh for the density of states): 18 s on 16 vCPUs (AMD EPYC)."]}}